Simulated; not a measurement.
{"formula": "Cs8O3Br2", "space_group": "C2/m", "property": "electric field gradients and quadrupole couplings", "method": {"name": "r²SCAN+rVV10", "program": "dft", "known_error": "In our tests on 74 crystals, 83 quadrupole couplings of various elements lay typically 10% from the measured ones, and within 25% four times in five, though small ones can be far off."}, "notes": ["The gradients are for atoms at rest. Vzz is the tensor's principal value of largest size. A coupling is the size of eQVzz/h, for the isotope's tabulated quadrupole moment Q (Stone, IAEA, INDC(NDS)-0833, 2021). A site's number counts its element's sites in the structure's order.", "The remaining notes are on the crystal's structure and ground state.", "The gap in r²SCAN+rVV10 is typically 20 to 30% too narrow, by our tests."], "caution": "Some of these results are doubtful; see the notes after them.", "values": {"sites": {"Cs1": {"Vzz_1e21_V_per_m2": 6.49, "asymmetry": 0.98, "isotope": "133Cs", "quadrupole_coupling_size_MHz": 0.538, "highest_NQR_line_MHz": 0.103}, "Cs2": {"Vzz_1e21_V_per_m2": 15.5, "asymmetry": 0.16, "isotope": "133Cs", "quadrupole_coupling_size_MHz": 1.28, "highest_NQR_line_MHz": 0.274}, "Cs3": {"Vzz_1e21_V_per_m2": 15.1, "asymmetry": 0.2, "isotope": "133Cs", "quadrupole_coupling_size_MHz": 1.25, "highest_NQR_line_MHz": 0.268}, "O1": {"Vzz_1e21_V_per_m2": 1.14, "asymmetry": 0.21, "isotope": "17O", "quadrupole_coupling_size_MHz": 0.708, "highest_NQR_line_MHz": 0.211}, "O2": {"Vzz_1e21_V_per_m2": 0.93, "asymmetry": 0.78, "isotope": "17O", "quadrupole_coupling_size_MHz": 0.575, "highest_NQR_line_MHz": 0.158}, "Br": {"Vzz_1e21_V_per_m2": 0.97, "asymmetry": 0.09, "Vzz_axis": "at 69° to its shortest bond (to Cs)", "isotope": "79Br", "quadrupole_coupling_size_MHz": 7.25, "highest_NQR_line_MHz": 3.63}}}, "structure": {"cell": {"a": 16.802, "b": 8.494, "c": 7.585, "beta": 106.71}, "sites": [["Cs", "4i", 0.0965, 0, 0.3973], ["Cs", "4i", 0.3854, 0, 0.5006], ["Cs", "8j", 0.0923, 0.2255, 0.8804], ["O", "2a", 0, 0, 0], ["O", "4h", 0, 0.26, 0.5], ["Br", "4i", 0.268, 0, 0.8285]], "relaxed_in": "r²SCAN+rVV10", "starting_structure": "a calculated one from the Alexandria database"}, "ground_state": {"method": "r²SCAN+rVV10", "program": "dft", "energy_above_hull_meV_per_atom": 59, "magnetic_order": "none"}, "notes_on_the_results": {"notes": ["By Löwdin's projections, Br's p orbital along the axis of Vzz holds 1.79 electrons, and the two across it 1.82 each on average. These counts move charge from anions to cations, so they compare only between sites with like neighbours, and to about 0.03 electron. In our tests an imbalance of under 0.2 electron followed the gradient poorly.", "Where the asymmetry is near 1, Vzz's sign and axis say little."]}, "run_times": {"this_property": ["r²SCAN+rVV10 single point with electric field gradients (13 atoms, 80 k-points): 18 s on 16 vCPUs (Intel Xeon).", "r²SCAN+rVV10 single point (13 atoms, 80 k-points): 9 s on 16 vCPUs (AMD EPYC).", "Together these used 7.2 vCPU-minutes."]}}